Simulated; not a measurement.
{"property": "core-level binding energies and their shifts (XPS)", "surface": "hydroxylated monoclinic ZrO₂(-111), with 4.5 bridging OH per nm²", "species": "Sn(NMe2)4 (tetrakis(dimethylamido)tin), adsorbed whole. 2 of its N are each bonded to 1 Zr of the surface; its Sn is bonded to 1 O of the surface. Within the slab 1 Zr–O bond opened.", "structure_from": "r²SCAN+rVV10 in our DFT code relaxed it, after a search with a learned potential. It's the lowest structure found in which the adsorbate stays whole, and its reactions, which may lead lower, weren't searched for. In that functional it lies at -2.29 eV from the clean slab and the free adsorbate.", "series": ["Core levels after adsorption of the compounds M(NMe2)4 on hydroxylated monoclinic ZrO₂(-111), with 4.5 bridging OH per nm², changing the central atom M", "Core levels after adsorption of Sn(NMe2)4 on hydroxylated crystalline oxides, changing the oxide", "Core levels after adsorption of Sn(NMe2)4 on monoclinic ZrO₂(-111), changing how the surface is ended"], "slab": "The slab was cut from the bulk crystal, with 3 trilayers, of which the lowest is held. Water was split on it, at places that were sought with the learned potential PET-MAD and ranked in r²SCAN+rVV10. Its back has the same ending, which is held too. Here its cell has 36 H, 78 O, 36 Zr, Sn, 8 C and 4 N in all, on 1.33 nm², which makes 0.75 of the added species per nm². Every OH bridges two Zr, whereas half of those on the like face of HfO₂ are terminal, so the two differ in their sites as well as their cation.", "definition": "A binding energy is the energy that takes one electron out of that atom's core shell, with the other electrons relaxed and the nuclei held, as in the main line of an X-ray photoelectron spectrum (XPS). It counts from the clean face's vacuum level, with the substrate's own lines held where they are on the clean face, as spectra are aligned in practice. A measured spectrum counts from the sample's Fermi level, and so lies several eV lower, so it's the distances between the lines here, the substrate's included, that compare with one. A shift is this line less the other, so that a positive one is a higher binding energy. Its initial-state part is the change in the depth of the shell's Kohn–Sham level without a hole, and its final-state part is the rest, which is negative where the hole is better screened. Satellites, multiplets and vibrations are left out.", "method": "Plane-wave PAW DFT in VASP 6.6.1, in r²SCAN, HSE06 and PBEsol, all on that one structure, with a cutoff of 450 eV, real-space projectors, Gaussian smearing of 0.05 eV, the Γ point, and the Coulomb kernel cut off across the vacuum. The PAW files are H, O, Zr_sv, Sn_d, C and N_GW. Each energy is the difference of two self-consistent total energies, with and without the hole (ΔSCF). The hole is spherical and has no spin, and the rest of the core is frozen. The runs have no spin. The electron leaves the slab. Our own classical correction turns the thin slab, with a hole in every cell, into a thick solid with one hole. It treats the hole as a charge in a layered dielectric (after Komsa and Pasquarello, Phys. Rev. Lett. 110, 095505, 2013), whose permittivity is the slab's own answer to a field in r²SCAN. With a hole the bands' fillings are held, with few or no empty bands, so VASP's warnings of too few bands and of their order are expected. The energy is minimised until a step gains under 3 meV, or for at most 16 steps (twice, if those still gain over 30), in PBEsol from the ground state's orbitals, and then in each other functional from the last one's. That aims at the state which grows out of the ground state, though where the hole pulls an empty level down, electrons can drift into it. Charges are Bader's, from critic2, and count the hole's own. They're only a rough guide to a shift, since a hole makes its atom's basin swell, and the border between two atoms of one element moves easily. So a species' gain of Bader electrons overstates what the hole draws from the slab, most of all where its atom is bonded to the surface. A bond here is a distance within about 0.4 Å of the sum of two covalent radii.", "scale": "The calculation gives only differences, so each functional is made to match one measured line of each element, which no shift depends on: Sn 3d5/2 at 484.9 eV from the Fermi level in white tin (as given by the X-Ray Data Booklet), with HSE06 made to match r²SCAN on SnMe4 gas instead; N 1s at 405.52 eV in NH3 gas (as given by Jana and Herbert, 2023); C 1s at 290.84 eV in CH4 gas (as given by Wang and Chong, 2025); Zr 3d5/2 at 178.8 eV from the Fermi level in zirconium (as given by the X-Ray Data Booklet), with HSE06 made to match r²SCAN on ZrCl4 gas instead; O 1s at 539.9 eV in H2O gas (as given by Ozaki et al., 2016). ", "known_errors": "Our lab check was on OH, water and small molecules on oxides, half of them on TiO₂. r²SCAN missed 14 measured shifts between two lines of one element in one sample by 0.30 eV on average, or 11% of their mean size (HSE06 by 0.31 eV and PBEsol by 0.29 eV), and by 1.1 at most, and had the right sign in 14 of the 14 of 0.2 eV or more. It missed 4 distances between lines of unlike elements by 0.34 eV on average, or 0.16% (HSE06 by 0.26 eV and PBEsol by 0.53 eV), and by 0.5 at most. That met our own marks. It had no case like this one, with such a species on this sort of substrate, so these values' errors may be larger. A transition metal's own line in a compound is less sure: r²SCAN missed 6 measured shifts of Ti, Cr, Fe and Co between gases by 0.45 eV on average, or 18% (HSE06 by 0.30 eV). The scale of Sn and Zr is set in a metallic crystal, and carries over to other materials less well. On such scales r²SCAN's binding energies of gases were off from measurements by -0.1 to +0.1 eV for Sn, -1.2 to -0.3 eV for Ti, -1.1 to -0.3 eV for Cr, +0.3 to +0.4 eV for Fe and +0.2 to +0.9 eV for Co (at most 0.3%), and no other element was tested. A distance between such a line and another element's has that error too, and shifts between like compounds should be surer. On the molecules by which we chose the PAW files, r²SCAN's shifts differed on average from those of all-electron PySCF, whose whole core relaxes, by 0.03 eV for Sn (1%; 5 molecules; 0.17 eV in the final-state part alone), 0.04 eV for N (1%; 8 molecules; 0.02 eV in the final-state part alone), 0.05 eV for C (1%; 10 molecules; 0.03 eV in the final-state part alone), 0.05 eV for Zr (2%; 4 molecules; 0.05 eV in the final-state part alone) and 0.03 eV for O (2%; 8 molecules; 0.05 eV in the final-state part alone). In tests on a few insulators and semiconductors, a line moved by 0.03 eV on average and 0.16 at most with the holes twice as far apart, at the same coverage (21 holes, in PBEsol); by 0.03 eV on average and 0.10 at most with a thicker slab (9 holes, in PBEsol); by 0.01 eV on average and 0.08 at most with a finer k-mesh (15 holes, in PBEsol); by 0.03 eV on average and 0.13 at most with a cutoff of 600 eV and exact projectors (9 holes, in r²SCAN). Between our thin slabs of one compound, the distance of the substrate's own lines from each other varies by up to about 0.4 eV (0.7 in SrTiO₃). No shift of a surface species from a free molecule was checked against measurements, and such a one also has the error of the face's vacuum level. The lines are for this coverage, and include the field of the species in the other cells. In three PBEsol tests outside metals, a quarter of the coverage moved a line by 0.14 to 0.37 eV, or 14 to 27% of the species' change to the vacuum level. A line also depends on its structure: bonds 0.02 Å shorter moved one molecule's Hf 4f by 0.22 eV.", "substrate": {"about": "Its own lines are of a hole on one atom near the clean slab's middle, which is only 5 Å under its outermost atoms, moved by their initial-state shifts to the mean of that element's atoms there.", "binding_energy_eV": {"Zr 3d5/2": {"r²SCAN": 186.1, "HSE06": 186.12, "PBEsol": 185.78}, "O 1s": {"r²SCAN": 534.66, "HSE06": 534.63, "PBEsol": 534.83}}, "standard_deviation_of_those_atoms'_levels_in_r²SCAN_eV": {"Zr": 0.05, "O": 0.22}, "electronic_permittivity_in_the_slab's_middle_in_r²SCAN": 4.9, "change_of_the_vacuum_level_from_the_clean_face's_in_r²SCAN_eV": -0.05}, "lines": [{"line": "Sn 3d5/2", "atom": "Sn1", "which_is": "Sn in Sn(NMe2)4, bonded to 4 N, and to O of the surface", "atoms_like_it_with_itself": 1, "bond_lengths_ang": {"N": [2.06, 2.1, 2.16, 2.16], "surface O": [2.27]}, "height_over_the_clean_face's_outermost_heavy_atom_ang": 1.8, "binding_energy_eV": {"r²SCAN": 491.0, "HSE06": 491.12, "PBEsol": 490.78}, "shifts": [{"from": "free Sn(NMe2)4's Sn bonded to 4 N", "eV": {"r²SCAN": -0.48, "HSE06": -0.46, "PBEsol": -0.55}, "initial-state_part_in_r²SCAN_eV": 0.54, "final-state_part_in_r²SCAN_eV": -1.02}], "in_r²SCAN": {"bader_charge_without_and_with_the_hole_e": [2.18, 2.37], "species'_gain_of_bader_electrons_with_the_hole": 0.2, "correction_for_the_hole's_images_already_included_eV": 2.83}}, {"line": "N 1s", "atom": "N2", "which_is": "N in Sn(NMe2)4, bonded to 2 C and Sn, and to Zr of the surface", "atoms_like_it_with_itself": 2, "bond_lengths_ang": {"C": [1.47, 1.48], "Sn": [2.16], "surface Zr": [2.5]}, "height_over_the_clean_face's_outermost_heavy_atom_ang": 1.0, "binding_energy_eV": {"r²SCAN": 402.91, "HSE06": 403.02, "PBEsol": 403.05}, "shifts": [{"from": "free Sn(NMe2)4's N bonded to 2 C and Sn", "eV": {"r²SCAN": -0.47, "HSE06": -0.42, "PBEsol": -0.49}, "initial-state_part_in_r²SCAN_eV": 0.85, "final-state_part_in_r²SCAN_eV": -1.32}], "in_r²SCAN": {"bader_charge_without_and_with_the_hole_e": [-1.24, -1.18], "species'_gain_of_bader_electrons_with_the_hole": 0.19, "range_of_the_like_atoms'_initial-state_shifts_from_this_one_eV": [0.0, 0.19], "correction_for_the_hole's_images_already_included_eV": 2.76}}, {"line": "C 1s", "atom": "C3", "which_is": "C in Sn(NMe2)4, bonded to 3 H and N", "atoms_like_it_with_itself": 8, "bond_lengths_ang": {"H": [1.09, 1.09, 1.09], "N": [1.47]}, "height_over_the_clean_face's_outermost_heavy_atom_ang": 1.5, "binding_energy_eV": {"r²SCAN": 289.77, "HSE06": 289.8, "PBEsol": 289.73}, "shifts": [{"from": "free Sn(NMe2)4's C bonded to 3 H and N", "eV": {"r²SCAN": -1.2, "HSE06": -1.18, "PBEsol": -1.21}, "initial-state_part_in_r²SCAN_eV": 0.1, "final-state_part_in_r²SCAN_eV": -1.3}], "in_r²SCAN": {"bader_charge_without_and_with_the_hole_e": [0.3, -0.81], "species'_gain_of_bader_electrons_with_the_hole": 0.13, "range_of_the_like_atoms'_initial-state_shifts_from_this_one_eV": [-0.33, 0.26], "correction_for_the_hole's_images_already_included_eV": 2.74}}, {"line": "N 1s", "atom": "N4", "which_is": "N in Sn(NMe2)4, bonded to 2 C and Sn", "atoms_like_it_with_itself": 2, "bond_lengths_ang": {"C": [1.44, 1.45], "Sn": [2.1]}, "height_over_the_clean_face's_outermost_heavy_atom_ang": 3.3, "binding_energy_eV": {"r²SCAN": 402.08, "HSE06": 402.12, "PBEsol": 402.28}, "shifts": [{"from": "free Sn(NMe2)4's N bonded to 2 C and Sn", "eV": {"r²SCAN": -1.3, "HSE06": -1.32, "PBEsol": -1.27}, "initial-state_part_in_r²SCAN_eV": -0.41, "final-state_part_in_r²SCAN_eV": -0.89}], "in_r²SCAN": {"bader_charge_without_and_with_the_hole_e": [-1.28, -1.19], "species'_gain_of_bader_electrons_with_the_hole": 0.14, "range_of_the_like_atoms'_initial-state_shifts_from_this_one_eV": [0.0, 0.31], "correction_for_the_hole's_images_already_included_eV": 2.97}}, {"line": "Zr 3d5/2", "atom": "Zr5", "which_is": "surface Zr bonded to 6 O, and to N of the species", "atoms_like_it_with_itself": 2, "bond_lengths_ang": {"O": [2.09, 2.09, 2.1, 2.13, 2.24, 2.3], "species N": [2.5]}, "height_over_the_clean_face's_outermost_heavy_atom_ang": -1.5, "doubt": "Its energy was slow to settle, probably as electrons drifted into a level that the hole pulls down. So every functional's value may include some or all of that transfer, and a measured line may be split, or lie higher. ", "binding_energy_eV": {"r²SCAN": 186.0, "HSE06": 186.07, "PBEsol": 185.69}, "shifts": [{"from": "the substrate's own line", "eV": {"r²SCAN": -0.1, "HSE06": -0.05, "PBEsol": -0.09}, "initial-state_part_in_r²SCAN_eV": -0.07, "final-state_part_in_r²SCAN_eV": -0.03}], "in_r²SCAN": {"bader_charge_without_and_with_the_hole_e": [2.65, 2.67], "range_of_the_like_atoms'_initial-state_shifts_from_this_one_eV": [0.0, 0.22], "correction_for_the_hole's_images_already_included_eV": 2.5}}, {"line": "O 1s", "atom": "O6", "which_is": "surface O bonded to H and Zr, and to Sn of the species", "atoms_like_it_with_itself": 1, "bond_lengths_ang": {"H": [0.96], "Zr": [2.17], "species Sn": [2.27]}, "hydrogen_bonds": ["accepted from O, 2.24 Å from the H"], "height_over_the_clean_face's_outermost_heavy_atom_ang": 0.4, "binding_energy_eV": {"r²SCAN": 536.11, "HSE06": 536.07, "PBEsol": 536.12}, "shifts": [{"from": "the substrate's own line", "eV": {"r²SCAN": 1.45, "HSE06": 1.43, "PBEsol": 1.29}, "initial-state_part_in_r²SCAN_eV": 0.66, "final-state_part_in_r²SCAN_eV": 0.79}], "in_r²SCAN": {"bader_charge_without_and_with_the_hole_e": [-1.3, -0.82], "correction_for_the_hole's_images_already_included_eV": 2.65}}], "agreement_of_the_functionals": {"shifts_whose_sign_they_agree_on": 5, "shifts_whose_sign_they_disagree_on": 0, "other_shifts_within_0.1_eV_of_zero_in_one_or_more": 1, "their_mean_span": "0.07 eV, or 9% of the shifts' mean size"}, "clean_face's_top_atoms'_binding_energies_in_r²SCAN_eV": ["O bonded to H and 2 Zr, 0.0 Å deep: 535.68", "O bonded to H and 2 Zr, 0.3 Å deep: 536.22", "Zr bonded to 7 O, 1.2 Å deep: 186.55", "O bonded to 3 Zr, 1.2 Å deep: 534.07", "Zr bonded to 6 O, 1.7 Å deep: 185.88", "O bonded to 4 Zr, 2.6 Å deep: 534.58", "Zr bonded to 7 O, 2.0 Å deep: 186.24", "O bonded to 3 Zr, 1.8 Å deep: 534.34", "O bonded to 3 Zr, 2.8 Å deep: 534.17"], "structure": {"about": "In Å, with z along the outward normal. The atoms with lines are numbered, and the rest of the species and the slab's nearest atoms follow.", "cell_ang": [[11.97, 0.0, 0.0], [-4.981, 11.115, 0.0], [0.0, 0.0, 26.0]], "atoms": ["Sn1 0.00 0.00 0.00", "N2 0.56 -1.92 -0.82", "C3 1.94 -2.20 -0.36", "N4 1.47 0.07 1.50", "Zr5 0.64 -2.00 -3.31", "O6 -1.76 -0.10 -1.42", "C 2.88 0.30 1.29", "C 1.27 -0.65 2.74", "H 3.47 -0.60 1.48", "H 3.26 1.09 1.96", "H 3.09 0.60 0.26", "H 0.23 -0.94 2.87", "H 1.56 -0.03 3.60", "H 1.89 -1.57 2.79", "C -2.79 -0.68 1.25", "N -1.49 -0.08 1.42", "C -1.50 0.89 2.50", "H -2.76 -1.52 0.55", "H -3.57 0.03 0.91", "H -3.15 -1.08 2.21", "H -1.73 0.40 3.46", "H -0.52 1.37 2.60", "H -2.26 1.68 2.35", "C -0.31 -2.90 -0.15", "H 2.25 -3.17 -0.75", "H 2.61 -1.44 -0.75", "H 2.02 -2.21 0.73", "H 0.04 -3.92 -0.36", "H -1.33 -2.82 -0.51", "H -0.29 -2.78 0.95", "C 1.33 2.78 0.03", "N 0.33 2.01 -0.73", "C -0.96 2.70 -0.46", "H 2.33 2.39 -0.11", "H 1.12 2.77 1.11", "H 1.31 3.81 -0.32", "H -1.77 2.31 -1.07", "H -0.85 3.75 -0.69", "H -1.25 2.61 0.59", "H -2.58 0.06 -0.94", "H 4.41 -1.39 -1.45", "H 3.41 1.61 -1.67", "O 2.64 -1.42 -3.54", "O -0.62 -3.60 -2.85", "O 0.63 -2.41 -5.37", "O 0.23 0.06 -2.95", "Zr -1.85 0.40 -3.53", "O 1.90 -3.83 -3.02", "H -2.95 -1.95 -1.79", "O -1.46 -1.56 -4.15", "O 0.06 3.86 -2.81", "O 2.85 0.96 -2.12", "Zr 1.12 2.00 -3.08", "H -2.39 5.45 -1.68", "O 4.80 -2.18 -1.85", "O -2.97 2.23 -3.34", "H -2.05 -5.13 -1.46", "O -2.88 4.73 -2.10", "O -3.50 -2.68 -2.12", "O -3.85 -0.18 -3.19", "O -1.59 -5.89 -1.84", "O 2.60 3.59 -3.01", "Zr -1.77 3.86 -3.83"]}, "run_times": ["the ground state of a slab in VASP, in PBEsol and then r²SCAN and then HSE06, with its answer to a field (163 atoms): 3,605 s on 16 vCPUs (Intel Xeon).", "a core hole of a slab in VASP, in PBEsol and then r²SCAN and then HSE06, 6 runs (163 atoms): 2,268 to 2,688 s each on 16 vCPUs (AMD EPYC, Intel Xeon)."]}